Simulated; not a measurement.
{"formula": "AgGeSiP3", "space_group": "Cm", "property": "doping limits", "method": {"name": "r²SCAN supercells of the charged native defects, at one k-point, corrected for their size, and set against HSE06's band edges", "program": "VASP 6.6.1, with our DFT code for the band edges and the permittivity, and pydefect 0.10.1 for the correction", "known_error": "Where two crystals' limits differed by 0.75 eV or more, the one with the lower value had reached the higher measured carrier density in 26 of 26 p-type pairs, mostly against three oxides, and 36 of 47 n-type ones, and in wide gaps the limits can be too hopeful by 0.7 eV or more."}, "notes": ["A limit is the Fermi level at which the first of these native defects costs nothing, and says nothing of whether a dopant dissolves or is shallow."], "caution": "The crystal's structure or ground state is in some doubt; see the notes after the results.", "structure": {"cell": {"a": 12.743, "b": 3.753, "c": 5.608, "beta": 115.89}, "sites": [["Ag", "2a", 0, 0, 0], ["Ge", "2a", 0.3336, 0, 0.3368], ["Si", "2a", 0.6635, 0, 0.665], ["P", "2a", 0.1735, 0, 0.9139], ["P", "2a", 0.5033, 0, 0.2928], ["P", "2a", 0.8218, 0, 0.5803]], "relaxed_in": "r²SCAN", "starting_structure": "a calculated one from the Open Quantum Materials Database"}, "values": {"host_band_gap_eV": 0.31, "p_type_limit_above_valence_band_eV": -1.29, "n_type_limit_below_conduction_band_eV": null, "growth_for_these_limits": "the only one that competing phases leave", "are_only_lower_bounds": true}, "ground_state": {"method": "r²SCAN", "program": "our DFT code", "energy_above_hull_meV_per_atom": 22, "magnetic_order": "none"}, "notes_on_the_results": {"notes": ["The limits are from vacancies of Ag, Ge, Si and P; interstitial Ag, Ge, Si and P; the antisites P on Ag, P on Si, P on Ge, Ag on P, Si on Ag, Ge on Ag, Si on P, Ge on P and Ge on Si. Net charges are in brackets, with any spin. With its electrons paired, each is taken at its usual charges, or, if it has none, at growing charges of both signs, up to one that is too great for it, and beyond 4 only as far as its ions' full charges lead. Unpaired electrons are tried where one of those states has a level for them. A listed state needn't be the defect's stable one anywhere in the gap, and at a high charge may include carriers that the host traps beside it. The supercell has 54 atoms, and its images lie 11.3 Å apart. There, at one mean-value k-point, away from Γ, VASP relaxed 101 defect structures with PBEsol, and then, with r²SCAN, each defect's best at each charge that it held. A relaxation stops, often at its first step in the second functional, once it is predicted to gain under 4 meV more in the first or 8 meV in the second, and that gain is counted. One that runs out of steps may have up to 50 meV left. The size correction (after Kumagai and Oba) uses a static permittivity of 12.0 to 12.7 by axis, from our DFT code's perturbation theory with r²SCAN. That functional gives this crystal next to no gap, so the permittivity is a rough one, from a coarse k-mesh that avoids the points of high symmetry, and with the response to a field in HSE06.", "Aligned by the mean electrostatic potential, HSE06's valence-band top lies 0.24 eV below r²SCAN's, and its conduction-band bottom 0.15 eV above r²SCAN's, whose bands overlap by 0.08 eV with the supercell's settings. Since its bands meet or nearly do, r²SCAN's edges needn't be the same states as HSE06's, so whatever rests on them is rough. The chemical potentials are bounded by the crystal's competing phases, calculated in our DFT code with r²SCAN at 0 K. Any lower form of its own formula is ignored. These energies put the crystal 22 meV per atom above its competing phases of other formulas, which is within the functional's error, so it is taken as level with them, which narrows the chemical potentials' range or fixes them.", "p-type limit: −1.29 eV, counted from the valence-band top into the gap, and so inside the band. Only with the Fermi level there would P on Ge (+) cost nothing. This is with chemical potentials, counted from the elements at 0 K, of −0.06 eV for Ag, −0.04 eV for Ge, −0.35 eV for Si and −0.06 eV for P, in equilibrium with solid SiP₂ from the Materials Project, solid Ag₃Ge₅P₆ from the Materials Project, solid Ag₃GeP₇ (structure by analogy) and solid AgSi₂P₃ from our own calculations. The limit depends on how stable solid Ag₃GeP₇ and solid AgSi₂P₃ really are, for which only a predicted structure was used.", "In that growth, with the Fermi level at the valence-band top, the formation energies, in the order in which the donors would pin it, are 1.29 eV for P on Ge (+), 1.34 eV for P on Si (+), 1.78 eV for Ge on Ag (+), 3.64 eV for Ag on P (2+), 4.60 eV for interstitial Ge (2+), 2.53 eV for interstitial Ag (+), 5.08 eV for interstitial Si (2+), 2.69 eV for Si on Ag (+), 2.96 eV for Ag on P (+, spin 1/2), 3.55 eV for interstitial P (+), 4.04 eV for interstitial Ge (+, spin 1/2) and 4.38 eV for interstitial Si (+, spin 1/2). Where a defect costs more at a greater charge, by these energies it never takes that charge with the Fermi level in the gap. P on Ge (+) has 4 P at 2.14 to 2.31 Å, where Ge had 4 P at 2.28 to 2.36 Å.", "n-type limit: not settled, since the whole cell rearranged around one form of Ag on P (4−), which might pin first. The structures that did settle put it at −0.18 eV or more, counted from the conduction-band bottom into the gap. Only with the Fermi level at that value would the Ag vacancy (−) cost nothing. This is in the same growth. The limit depends on how stable solid Ag₃GeP₇ and solid AgSi₂P₃ really are, for which only a predicted structure was used.", "In that growth, with the Fermi level at the conduction-band bottom, the formation energies, in the order in which the acceptors would pin it, are 0.18 eV for the Ag vacancy (−), 0.19 eV for Ge on P (−), 0.22 eV for the P vacancy (−), 0.66 eV for the P vacancy (3−), 0.88 eV for the Si vacancy (3−, spin 1/2), 0.91 eV for the Ge vacancy (3−, spin 1/2), 1.47 eV for the Si vacancy (4−), 1.50 eV for the Ge vacancy (4−), 0.47 eV for Si on P (−), 1.32 eV for Ag on P (2−), 3.07 eV for Ag on P (4−), 2.84 eV for Ag on P (3−, spin 1/2), 3.44 eV for interstitial P (3−), 3.01 eV for interstitial P (2−, spin 1/2) and 2.06 eV for interstitial P (−). Where a defect costs more at a greater charge, by these energies it never takes that charge with the Fermi level in the gap. Around the Ag vacancy (−), its 4 nearest P (at first 2.46 to 2.48 Å away) move about 0.15 Å inwards.", "The P vacancy (3+), the P vacancy (+), the P vacancy (2+), interstitial P (3+), interstitial P (2+), interstitial Si (4+), interstitial Si (3+), interstitial Ge (4+), interstitial Ge (3+), P on Ag (4+), P on Ag (2+), P on Ag (3+), P on Ag (+), Ag on P (4+), Ag on P (3+), Si on Ag (3+), Si on Ag (2+), Ge on Ag (3+), Ge on Ag (2+) and the P vacancy (2−) are left out, since each doesn't hold that charge here, and takes electrons from the valence band or from distant atoms. Ge on Si (2−) and Ge on Si (−) are left out, since each doesn't hold that charge here, and gives electrons to the conduction band or to distant atoms. Whether a defect holds a charge was tested only in PBEsol or r²SCAN, so a state that is left out might be held with the Fermi level between r²SCAN's band edge and HSE06's. The p-type limit lies beyond r²SCAN's own band edge, so such a state could pin the Fermi level sooner. A hole or an electron in a wide orbital that is made of a band's own states is taken to move with that band's edge from r²SCAN to HSE06. The formation energies above include that change, which is 0.49 eV for interstitial P (+), 0.49 eV for interstitial Si (2+), 0.49 eV for interstitial Ge (2+), 0.24 eV for interstitial Ge (+, spin 1/2), 0.97 eV for Ag on P (2+), 0.73 eV for Ag on P (+, spin 1/2), 0.49 eV for Si on Ag (+) and 0.24 eV for Ag on P (3−, spin 1/2). Far inside a band, a charge state that wasn't calculated can form first. So may one that the defect doesn't hold at the band's edge. Such a limit can therefore be too hopeful, by up to about 1 eV.", "A separate study of the Ag vacancy found a state at a charge of +1 that isn't counted here. In the same growth it would put the p-type limit at −1.08 eV, so the one that is given may be too hopeful.", "The remaining notes are on the crystal's structure and ground state.", "The ground state's bands, in r²SCAN, touch or overlap only slightly, and that functional can close a real gap."]}, "run_times": {"this_property": ["Our DFT code, r²SCAN single point (6 atoms, 72 k-points): 7 s on 4 vCPUs (Intel Xeon Platinum 8375C).", "Our DFT code, HSE06 single point with band energies, 2 runs (6 atoms, 135 k-points): 49 s (bands at 5 k-points) and 71 s (bands at 4 k-points) on 16 vCPUs (AMD EPYC).", "Our DFT code, r²SCAN single point with band energies (6 atoms, 144 k-points, bands at 4 k-points): 8 s on 4 vCPUs (Intel Xeon 6975P-C).", "Our DFT code, r²SCAN DFPT permittivity and Born charges with their ground state (6 atoms, 72 k-points): 14 s on one H100 GPU.", "Our DFT code, HSE06 DFPT permittivity and Born charges with their ground state (6 atoms, 72 k-points): 8.4 min on 16 vCPUs (Intel Xeon 6975P-C).", "Our DFT code, r²SCAN DFPT Γ-point phonons with their ground state (6 atoms, 72 k-points): 19 min on 4 vCPUs (Intel Xeon Platinum 8259CL).", "pydefect, finite-size charge corrections, 128 runs: 2 to 3 s each on 4 vCPUs (AMD EPYC), summing to 5.3 min.", "Its runs, timed or not, include those on the perfect crystal, and any on an element, but not those behind its hull of competing phases."]}}